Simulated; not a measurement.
{"formula": "Zr2TiSi2", "space_group": "P4/mbm", "property": "magnetic moments under pressure", "method": {"name": "r²SCAN, from cells of slightly less and more volume with the shape and atoms relaxed, at 0 K", "program": "dft", "known_error": "In our tests of r²SCAN on three strongly magnetic metals, the net moment's fall with pressure was within 12% of the measured one in two of them, but three times too small in YFe₂, and in 29 crystals whose d ln m/d ln V was 1 or more, another meta-GGA found no magnetic order in half, and typically differed by a factor of two in the rest."}, "notes": ["The remaining notes are on the crystal's structure and ground state.", "r²SCAN can give a metal moments that are too large, or that the real one lacks, and can choose the wrong order."], "structure": {"cell": {"a": 6.87, "c": 3.765}, "sites": [["Zr", "4g", 0.1738, 0.6738, 0], ["Ti", "2b", 0, 0, 0.5], ["Si", "4h", 0.3744, 0.8744, 0.5]], "relaxed_in": "r²SCAN", "starting_structure": "a calculated one from the Alexandria database"}, "values": {"log_moment_slope_with_log_volume": 2.4, "hydrostatic_bulk_modulus_GPa": 140}, "ground_state": {"method": "r²SCAN", "program": "dft", "energy_above_hull_meV_per_atom": 21, "magnetic_order": "antiferromagnetic"}, "notes_on_the_results": {"notes": ["With 2% less and more volume (steps of 0.02 in ln V), and the shape and atoms relaxed, in the same magnetic order, the pressure changes by +2.90 and −2.69 GPa, which is a bulk modulus of 140 GPa. Each 1% of volume changes a by 0.31% and c by 0.37%.", "The integral of the spin density's size, which is 0.29 μB per atom, changes by −4.94% when squeezed and by +4.66% when stretched, so d ln m/d ln V is 2.40."]}, "run_times": {"this_property": ["r²SCAN relaxation in a fixed cell, 5 runs (20 atoms, 250 k-points, spin-polarised): from 28 s (1 step) to 40 s (2 steps) on 16 vCPUs (AMD EPYC), summing to 2.8 min."]}}